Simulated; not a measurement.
{"formula": "(NH4)2In2B2P4O16(OH)2", "space_group": "P-1", "property": "effective masses", "method": {"name": "r²SCAN without spin–orbit coupling or phonons, as the bare bands' conductivity masses, averaged over each edge's carriers at 300 K", "program": "The DFT code and BoltzTraP2 26.3.1", "known_error": "We have no test on bands as narrow as its holes', whose masses depend strongly on the functional, and whose real carriers often hop as small polarons, while in our tests the electrons' masses of 12 semiconductors were 8% off HSE06's."}, "notes": ["A carrier's mass is the harmonic mean over directions.", "The distance to the next band is the least at one k-point, among the states within 0.1 eV of the edge.", "Coordinates of k are in the reciprocal axes of the conventional cell.", "The remaining notes are on the crystal's structure and ground state.", "The gap in r²SCAN is typically 20 to 30% too narrow, by our tests."], "values": {"electron_mass_mₑ": 0.62, "electron_masses_by_direction_mₑ": {"at 22° from [1−11]": 0.52, "at 24° from [10−1]": 0.63, "at 18° from [011]": 0.76}, "electron_density_of_states_mass_mₑ": 0.61, "effective_density_of_conduction_states_at_300_K_per_cm3": 1.2e+19, "conduction_bottom_at": "Γ", "distance_to_the_next_conduction_band_eV": 1.17, "hole_mass_mₑ": 6.6, "hole_masses_by_direction_mₑ": {"at 16° from a": 4.3, "at 12° from [01−1]": 5.1, "at 12° from [011]": 43}, "hole_density_of_states_mass_mₑ": 8.3, "effective_density_of_valence_states_at_300_K_per_cm3": 6e+20, "valence_top_at": "near k = (0.03, −0.21, 0.22)", "distance_to_the_next_valence_band_eV": 0.0}, "structure": {"cell": {"a": 5.313, "b": 8.48, "c": 8.444, "alpha": 87.18, "beta": 80.7, "gamma": 86.42}, "sites": [["N", "2i", 0.2165, 0.3447, 0.1088], ["H", "2i", 0.1052, 0.8806, 0.5324], ["H", "2i", 0.0688, 0.2829, 0.0814], ["H", "2i", 0.1463, 0.4517, 0.1544], ["H", "2i", 0.3447, 0.3624, 0.0057], ["H", "2i", 0.3058, 0.282, 0.193], ["In", "2i", 0.2218, 0.8181, 0.21], ["B", "2i", 0.3934, 0.7244, 0.5675], ["P", "2i", 0.2819, 0.932, 0.8109], ["P", "2i", 0.301, 0.4165, 0.6892], ["O", "2i", 0.044, 0.985, 0.7348], ["O", "2i", 0.0499, 0.3603, 0.7791], ["O", "2i", 0.2294, 0.8128, 0.4662], ["O", "2i", 0.2018, 0.8233, 0.9593], ["O", "2i", 0.2478, 0.5955, 0.6542], ["O", "2i", 0.3688, 0.3327, 0.5273], ["O", "2i", 0.4288, 0.0683, 0.8481], ["O", "2i", 0.4643, 0.8296, 0.6846], ["O", "2i", 0.4819, 0.6083, 0.212]], "relaxed_in": "r²SCAN", "starting_structure": "a measured one from the Crystallography Open Database"}, "ground_state": {"method": "r²SCAN", "program": "dft", "energy_above_hull_meV_per_atom": 0, "magnetic_order": "none"}, "run_times": {"this_property": ["r²SCAN single point with band energies, 6 runs (38 atoms, 32 k-points): from 8 s (bands at 1 k-point) to 31 s (bands at 320 k-points) on 16 vCPUs (AMD EPYC), summing to 2.4 min.", "BoltzTraP2, band interpolation and Boltzmann transport (38 atoms, 8 bands, 603 irreducible k-points): 8 s on 4 vCPUs (AMD EPYC).", "Together these used 38 vCPU-minutes."]}}